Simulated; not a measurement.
{"formula": "Hg2TeS", "space_group": "R3m", "property": "plasma frequency and Fermi velocity", "method": {"name": "r²SCAN+rVV10", "program": "The DFT code and BoltzTraP2 26.3.1", "known_error": "In our tests on 28 metals, its plasma frequencies missed the measured ones by 13% in the median and were mostly too high, most of all in the magnets Fe and FeSn, at 1.7 and 2.6 times the measured."}, "notes": ["BoltzTraP2 interpolated the bands from 3818 irreducible k-points. The sums over the Fermi surface are at 300 K, without spin–orbit coupling. The plasma frequency is Drude's, unscreened. All electrons are taken to have one mean free path λ, which isn't calculated. Correlations that make electrons heavier are left out."], "caution": "Some of these results are doubtful; see the notes after them.", "values": {"plasma_frequency_eV": 0.38, "rms_fermi_velocity_1e5_m_per_s": 1.97, "resistivity_times_mean_free_path_1e-16_ohm_m2": 778, "lowest_plasma_frequency_eV": 0.28, "highest_plasma_frequency_eV": 0.42, "resistivity_times_mean_free_path_along_best_axis_1e-16_ohm_m2": 617, "resistivity_times_mean_free_path_along_worst_axis_1e-16_ohm_m2": null}, "structure": {"cell": {"a": 4.389, "c": 21.607}, "sites": [["Hg", "3a", 0, 0, 0], ["Hg", "3a", 0, 0, 0.4837], ["Te", "3a", 0, 0, 0.614], ["S", "3a", 0, 0, 0.1171]], "relaxed_in": "r²SCAN+rVV10", "starting_structure": "a calculated one from the Materials Project"}, "ground_state": {"method": "r²SCAN+rVV10", "program": "dft", "energy_above_hull_meV_per_atom": 65, "magnetic_order": "none"}, "notes_on_the_results": {"notes": ["The plasma frequency is 0.42 eV in the ab plane and 0.28 along c, with a root mean square of 0.38. On their own k-mesh, these sums have 0.043 states per eV and atom at the Fermi level.", "The resistivity times λ is 617 × 10⁻¹⁶ Ω m² in the ab plane and 1600 along c, with a harmonic mean of 778. A product of over 999 isn't given as a value, since it is only rough, and the k-mesh's noise can make it far too low.", "In this method it has few carriers, whose number rests on a slight overlap of the bands, so these figures are only rough.", "The remaining notes are on the crystal's structure and ground state.", "Another structure of this formula, one from Alexandria in space group I-42d, lies 30 meV per atom below the crystal.", "The ground state's bands, in r²SCAN+rVV10, touch or overlap only slightly, and that functional can close a real gap."]}, "run_times": {"this_property": ["r²SCAN+rVV10 single point with band energies, 2 runs (4 atoms, 392 k-points): 21 s (bands at 88 k-points) and 21 s (bands at 169 k-points) on 4 vCPUs (AMD EPYC).", "r²SCAN+rVV10 single point with band energies, 7 runs (4 atoms, 392 k-points): from 7 s (bands at 320 k-points) to 50 s (bands at 3,818 k-points) on 16 vCPUs (AMD EPYC), summing to 1.9 min.", "BoltzTraP2, band interpolation and Boltzmann transport, 4 runs (4 atoms, 3 bands): from 2 s (88 irreducible k-points) to 11 s (1,248 irreducible k-points) on 4 vCPUs (AMD EPYC), summing to 18 s.", "BoltzTraP2, band interpolation and Boltzmann transport (4 atoms, 3 bands, 3,818 irreducible k-points): 44 s on 32 vCPUs (AMD EPYC).", "Together these used 58 vCPU-minutes."]}}